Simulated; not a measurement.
{"film": "amorphous SiBCN with 8% H", "guest": "Os", "method": "Plane-wave PAW DFT in our DFT code, at Γ, in fixed periodic cells with one added atom of the guest. Many starts were proposed by a learned potential, and r²SCAN found every structure here, with a cutoff of 330 eV, coarse grids and a held total spin. Energies are single points at those structures, with a free spin and the program's search for lower electronic states, in r²SCAN, r²SCAN+rVV10 and PBEsol at 570 eV, and in HSE06 and DD-PBE0 at 510 eV. (The cutoffs are smooth, and the program's warnings quote their upper ends, 10% higher.) Another method may prefer another site, spin or path than r²SCAN's. DD-PBE0 is PBE0 with 1/ε∞ of exact exchange, here 0.27. A full shell with a wide gap was tested for a magnetic state only in r²SCAN. There is no spin–orbit coupling, and no thermal or zero-point term. A cell's highest filled and lowest empty Kohn–Sham levels are given where they lie at the guest, shifted for its images, which can put them outside the gap.", "cells": "The film is modelled by 5 periodic cells, with no surface, which were chosen from 12 for a low energy and a wide gap. Each was built from chosen groups, with no dangling bond, by Wooten, Winer and Weaire's bond switching on our own rough springs, at a chosen 2.3 g/cm³, so its chemistry is assumed, and a deposited film has more defects. The learned potential PET-MAD-S 1.6 then relaxed each, with or without a brief anneal, and kept whichever of 20 or more local disturbances lowered it, and r²SCAN+rVV10 relaxed it to zero stress. This record uses 3 of them. Once relaxed, the first has a threefold Si, a twofold B and two threefold C, and the second a twofold N.", "check_against_measurements": "We found no measured energy of solution or charge level to check these against. Ten ions' bonds in silica, two silicate glasses and As₂Se₃ were a mean of 3.7% from those in X-ray absorption, and mostly too long, which missed our mark of 3%. The measured ions have compensating charges nearby, which these lack, and six are in a glass of another composition.", "known_errors": "Cells scatter by a median 0.14 eV, and in 10 trials another seed's first search moved the stablest energy by a mean of 0.15 eV (each about 6% of a typical one), and at worst by 0.65 eV. In cells four times as large, 9 energies at charge +1 moved by a mean of 0.02 eV (about 1%), 16 at +2 by 0.10 eV (2%), and 10 at higher charges by 0.25 eV (5%), and at worst by 0.53 eV. About a tenth of charged sites have a potential that is centred away from the guest, and can be further off. VASP's r²SCAN, at the same structures, differed from 21 energies of solution by a mean of 0.04 eV (1.5%). A search twice as hard found a site over 0.1 eV lower for 16 of 81 charges, and ended that much higher for 3. Real films have rarer and deeper sites, and other defects, than a few small cells do, and their density may differ.", "film_alone": {"atoms_in_a_cell": {"Si": 28, "B": 24, "N": 54, "C": 8, "H": 10}, "density_g_per_cm3": 2.4, "r²SCAN_permittivity_at_Γ_as_a_median_of_three_cells": {"static": 6.78, "optical": 3.76}, "gap_at_Γ_eV": {"r²SCAN": 2.57, "r²SCAN+rVV10": 2.55, "PBEsol": 2.1, "HSE06": 3.32, "DD-PBE0": 4.23}, "flaws_summed_over_these_cells": {"Si with 3 bonds": 1, "Si with 5 bonds": 1, "B with 2 bonds": 1, "N with 4 bonds": 4, "C with 3 bonds": 2, "N with 2 bonds": 1, "B with 4 bonds": 2}}, "definitions": "An energy of solution is that of moving one atom from its own crystal (hcp Os, relaxed in each semilocal method on a dense mesh), or from the vacuum, to the lowest site found in a cell. Any electrons go to or from the middle of that method's gap. A real contact sets another Fermi level, and each eV higher adds the charge × 1 eV, so a negative energy needn't mean that the metal dissolves. A charge is the whole cell's, and needn't be the guest's oxidation state. Its images are corrected by Kumagai and Oba's scheme. Charges from −1 to +4 were tried. A learned potential relaxed over 100 starts in a cell, in its voids and its bonds, and at each charge r²SCAN relaxed the lowest few and some others. The guest replaces no atom, so a slow reaction with the film could end lower. A charge has values only if r²SCAN leaves no loose electron, hole or spin in the film in at least half of the cells, though the film's own bonds may take up or give a pair of electrons. A level under 0 or over the gap lies in a band. Two of the film's atoms count as bonded up to 0.33 Å over their covalent radii's sum, unless both are Si, Ge, B or P and they share two or more N, O or C neighbours. A bond is listed as broken or made only if their distance also changes by over 0.5 Å, and a metal's contacts with metals, Si or Ge aren't listed.", "stablest_charge_at_mid-gap": {"r²SCAN": "0", "r²SCAN+rVV10": "0", "PBEsol": "0", "HSE06": "0", "DD-PBE0": "0"}, "its_mean_energy_of_solution_eV": {"from_its_crystal": {"r²SCAN+rVV10": 1.06, "PBEsol": 0.89}, "from_the_free_atom": {"r²SCAN": -7.02, "r²SCAN+rVV10": -7.5, "PBEsol": -8.57, "HSE06": -6.57, "DD-PBE0": -6.47}}, "references'_moments_μB": {"the_free_atom": 4.0}, "mean_charge_levels_over_the_valence_edge_eV": {"r²SCAN": {"+4/+2": -0.33}, "r²SCAN+rVV10": {"+4/+2": -0.33, "+2/0": 0.39, "0/−1": 2.08}, "PBEsol": {"+4/+2": -0.44, "+2/0": 0.14, "0/−1": 1.99}, "HSE06": {"+4/+2": 0.18, "+2/0": 0.81, "0/−1": 2.74}, "DD-PBE0": {"+4/+2": 0.65, "+2/0": 1.27, "0/−1": 3.21}}, "methods_agree_on": {"the_stablest_charge": true, "the_sign_from_its_crystal": true, "the_sign_from_the_free_atom": true}, "by_charge": {"−1": {"mean_from_its_crystal_eV": {"r²SCAN+rVV10": 1.87, "PBEsol": 1.84}, "mean_from_the_free_atom_eV": {"r²SCAN+rVV10": -6.69, "PBEsol": -7.63, "HSE06": -5.49, "DD-PBE0": -5.38}, "r²SCAN_lowest_sites": {"cell 1": {"from_its_crystal_eV": 0.79, "charge_correction_in_that_eV": 0.27, "film's_bonds_changed": {"broken": {"Si–N": 1, "Si–C": 1, "B–C": 1}, "made": {"B–N": 1}}, "neighbours_Å": "C 1.96, N 2.02, N 2.31, Si 2.32, Si 2.40, Si 2.44, Si 3.09", "guest's_Bader_charge_e": -0.74, "cell's_moment_μB": 1.0, "guest's_Hirshfeld_moment_μB": 0.41, "highest_filled_level": {"over_the_film's_valence_edge_eV": 1.49, "share_on_the_guest": 0.32}, "lowest_empty_level": {"over_the_film's_valence_edge_eV": 2.42, "share_on_the_guest": 0.32}}, "cell 2": {"charge_correction_in_that_eV": 0.2, "film's_bonds_changed": {"broken": {"Si–C": 1, "Si–N": 1, "B–C": 3, "B–N": 1, "N–H": 1}, "made": {"B–N": 4}}, "neighbours_Å": "H 1.57, N 2.03, B 2.04, C 2.15, Si 2.29, C 2.37, N 2.64", "guest's_Bader_charge_e": -0.12, "cell's_moment_μB": 1.0, "guest's_Hirshfeld_moment_μB": 0.52, "highest_filled_level": {"over_the_film's_valence_edge_eV": 2.28, "share_on_the_guest": 0.36}, "lowest_empty_level": {"over_the_film's_valence_edge_eV": 3.18, "share_on_the_guest": 0.36}}, "cell 3": {"charge_correction_in_that_eV": 0.2, "film's_bonds_changed": {"broken": {"Si–N": 5, "B–C": 1, "B–N": 1}, "made": {"Si–N": 4, "B–N": 2, "B–C": 1}}, "neighbours_Å": "N 2.08, N 2.12, N 2.13, B 2.25, Si 2.48, Si 2.53, N 2.55", "guest's_Bader_charge_e": 0.35, "cell's_moment_μB": 1.0, "guest's_Hirshfeld_moment_μB": 0.4, "highest_filled_level": {"over_the_film's_valence_edge_eV": 1.93, "share_on_the_guest": 0.29}, "lowest_empty_level": {"over_the_film's_valence_edge_eV": 2.8, "share_on_the_guest": 0.36}, "atoms_within_3.6_Å_of_the_guest_xyz": "N -0.78 1.74 -0.83; N 1.74 0.48 -1.13; N -1.83 0.52 0.96; B 2.19 -0.51 -0.16; Si -1.21 0.28 -2.14; Si 0.68 1.93 1.49; N 0.17 -2.39 0.87; B -1.92 1.68 0.11; B 1.40 0.10 -2.50; B -1.61 0.58 2.36; H -2.90 -0.47 -0.61; B 2.58 1.62 -0.33; N -0.61 -0.24 3.04; Si 0.13 -1.76 2.58; N 2.45 -1.85 -0.69; N 1.63 2.71 0.29; Si 0.39 3.08 -0.88; C 3.19 0.39 0.81; N -3.02 -0.05 -1.54; N 1.09 -1.24 -2.97; B -0.96 -3.33 0.81; N 1.38 1.28 3.04"}}}, "0": {"mean_from_its_crystal_eV": {"r²SCAN+rVV10": 1.06, "PBEsol": 0.89}, "mean_from_the_free_atom_eV": {"r²SCAN": -7.02, "r²SCAN+rVV10": -7.5, "PBEsol": -8.57, "HSE06": -6.57, "DD-PBE0": -6.47}, "r²SCAN_lowest_sites": {"cell 1": {"from_its_crystal_eV": 0.22, "film's_bonds_changed": {"broken": {"Si–N": 2, "B–C": 1}, "made": {"Si–N": 1, "B–N": 1, "C–N": 1}}, "guest's_Bader_charge_e": -0.91, "cell's_moment_μB": 0, "lowest_empty_level": {"over_the_film's_valence_edge_eV": 2.51, "share_on_the_guest": 0.25}, "atoms_within_3.6_Å_of_the_guest_xyz": "B -1.02 -1.67 0.37; C 0.87 1.34 1.22; Si -1.67 1.02 -1.28; Si 1.67 0.04 -1.67; N -0.94 -1.97 -1.03; Si -0.68 1.57 2.33; N 1.60 -1.66 -1.90; N 1.01 2.75 0.67; Si 2.70 0.96 0.95; B -1.31 -0.99 2.58; N 2.85 1.00 -0.77; N 2.19 -2.10 0.88; N -1.90 0.35 2.54; C -1.69 -2.24 1.65; Si -0.46 3.22 -0.13; Si 0.38 -2.82 -1.66; N -1.03 2.66 -1.64; N -1.54 2.72 1.18; B 1.10 -3.05 0.96; N -3.11 1.37 -0.25; C -2.20 -0.03 -2.68; Si -2.41 -1.66 -1.93"}, "cell 2": {"film's_bonds_changed": {"broken": {"Si–C": 1, "Si–N": 1, "B–C": 3, "B–N": 1, "N–H": 1}, "made": {"B–N": 4}}, "neighbours_Å": "H 1.57, N 1.98, B 2.06, C 2.16, C 2.21, Si 2.34, N 2.50", "guest's_Bader_charge_e": 0.09, "cell's_moment_μB": 0, "lowest_empty_level": {"over_the_film's_valence_edge_eV": 2.21, "share_on_the_guest": 0.36}, "atoms_within_3.6_Å_of_the_guest_xyz": "H -0.33 -1.41 0.62; N 1.36 -1.12 -0.90; B -1.90 -0.74 0.30; C 0.07 1.96 0.91; C -1.65 1.18 -0.87; Si 0.20 -0.22 2.32; N 1.03 1.40 -1.80; Si 1.49 2.31 -0.33; Si -0.64 1.44 -2.43; Si 2.09 -0.04 -2.03; N 2.74 1.25 0.26; N -2.26 -1.98 -0.34; Si -1.33 2.75 0.14; N -2.87 -0.19 1.23; N 1.20 -1.64 2.52; B 0.53 2.25 2.28; B 0.76 -2.73 1.69; Si 1.59 -2.81 -0.82; N 1.33 1.09 2.89; B -3.01 0.69 -1.49; N -0.63 0.04 -3.40; N -1.25 -0.23 3.26"}, "cell 3": {"from_its_crystal_eV": 2.51, "film's_bonds_changed": {"broken": {"Si–N": 2, "B–C": 1}, "made": {"Si–N": 1, "Si–B": 1, "B–N": 1}}, "neighbours_Å": "N 2.05, N 2.09, B 2.14, B 2.15, N 2.18, C 2.46, Si 2.48, Si 2.50", "guest's_Bader_charge_e": 0.37, "cell's_moment_μB": 0, "highest_filled_level": {"over_the_film's_valence_edge_eV": 0.5, "share_on_the_guest": 0.57}}}}, "+2": {"mean_from_its_crystal_eV": {"r²SCAN+rVV10": 2.83, "PBEsol": 2.72}, "mean_from_the_free_atom_eV": {"r²SCAN+rVV10": -5.74, "PBEsol": -6.74, "HSE06": -4.86, "DD-PBE0": -4.78}, "r²SCAN_lowest_sites": {"cell 1": {"from_its_crystal_eV": 2.14, "charge_correction_in_that_eV": 0.65, "film's_bonds_changed": {"broken": {"Si–N": 1, "Si–C": 1, "B–C": 2}, "made": {"Si–N": 1, "B–N": 2}}, "neighbours_Å": "C 1.75, N 2.07, N 2.26, Si 2.40, Si 2.42", "guest's_Bader_charge_e": 0.03, "cell's_moment_μB": 0, "lowest_empty_level": {"over_the_film's_valence_edge_eV": 1.2, "share_on_the_guest": 0.31}, "atoms_within_3.6_Å_of_the_guest_xyz": "C -0.19 0.77 1.56; N 1.00 -1.27 -1.29; N -1.34 -1.77 -0.38; Si -1.84 1.37 -0.72; Si 1.56 1.31 -1.31; B -2.10 -1.55 0.81; Si 0.00 -2.63 -1.02; N 1.79 -1.65 1.43; B 0.74 -2.64 1.59; C -2.58 0.29 -2.05; Si 2.51 1.79 1.28; B 2.25 -1.78 -1.70; Si -2.73 -1.36 -1.39; N 0.50 2.03 -2.63; N -1.21 2.99 -0.95; Si -0.41 3.35 0.59; N 1.11 2.89 1.47; N 2.84 1.96 -0.38; B 2.24 -0.84 2.52; N 0.45 -3.48 0.43; Si -1.03 1.77 2.95"}, "cell 2": {"charge_correction_in_that_eV": 0.88, "film's_bonds_changed": {"broken": {"Si–C": 1, "Si–N": 1, "B–C": 3, "B–N": 1, "N–H": 1}, "made": {"B–N": 4}}, "neighbours_Å": "H 1.59, N 1.96, B 2.09, C 2.10, C 2.17, N 2.46", "guest's_Bader_charge_e": 0.34, "cell's_moment_μB": 0.0, "guest's_Hirshfeld_moment_μB": 0.51, "lowest_empty_level": {"over_the_film's_valence_edge_eV": -0.23, "share_on_the_guest": 0.41}}, "cell 3": {"charge_correction_in_that_eV": 0.98, "film's_bonds_changed": {"broken": {"Si–N": 5, "B–C": 1, "B–N": 1}, "made": {"Si–N": 4, "B–N": 2, "B–C": 1}}, "neighbours_Å": "N 1.98, N 2.08, N 2.15, N 2.31, Si 2.47", "guest's_Bader_charge_e": 0.7, "cell's_moment_μB": 0, "lowest_empty_level": {"over_the_film's_valence_edge_eV": -0.11, "share_on_the_guest": 0.51}}}}, "+4": {"mean_from_its_crystal_eV": {"r²SCAN": 6.09, "r²SCAN+rVV10": 6.03, "PBEsol": 5.71}, "mean_from_the_free_atom_eV": {"r²SCAN+rVV10": -2.53, "PBEsol": -3.75, "HSE06": -1.9, "DD-PBE0": -1.84}, "r²SCAN_lowest_sites": {"cell 1": {"charge_correction_in_that_eV": 3.04, "film's_bonds_changed": {"broken": {"Si–N": 3, "Si–C": 1, "B–C": 1}, "made": {"Si–N": 3, "C–N": 1}}, "neighbours_Å": "C 1.73, B 2.12, Si 2.42, N 2.52, N 2.58, B 2.59, N 2.69, Si 2.72", "guest's_Bader_charge_e": -0.02, "cell's_moment_μB": 0, "lowest_empty_level": {"over_the_film's_valence_edge_eV": -0.03, "share_on_the_guest": 0.23}}, "cell 2": {"from_its_crystal_eV": 5.81, "charge_correction_in_that_eV": 3.14, "film's_bonds_changed": {"broken": {"Si–C": 2, "B–C": 3, "B–N": 1, "N–H": 1}, "made": {"B–N": 3, "C–N": 1}}, "neighbours_Å": "H 1.60, N 1.94, C 2.13, C 2.16, N 2.46", "guest's_Bader_charge_e": 0.45, "cell's_moment_μB": 0.0, "guest's_Hirshfeld_moment_μB": 0.52, "highest_filled_level": {"over_the_film's_valence_edge_eV": -1.88, "share_on_the_guest": 0.32}, "lowest_empty_level": {"over_the_film's_valence_edge_eV": -1.03, "share_on_the_guest": 0.42}}, "cell 3": {"from_its_crystal_eV": 5.74, "charge_correction_in_that_eV": 3.47, "film's_bonds_changed": {"broken": {"Si–N": 2, "B–C": 1, "B–N": 1}, "made": {"Si–N": 2, "B–N": 2, "C–N": 1}}, "guest's_Bader_charge_e": 0.76, "cell's_moment_μB": 0, "lowest_empty_level": {"over_the_film's_valence_edge_eV": -0.8, "share_on_the_guest": 0.52}}}}}, "charges_with_no_value": {"+1": "In r²SCAN a hole lies in the film, or in a new bond between its anions, in most or all of the cells.", "+3": "In r²SCAN a hole lies in the film, or in a new bond between its anions, in most or all of the cells."}, "doubts": ["Some of these results are doubtful; see the notes after them."], "notes_on_the_results": {"doubts": ["At charge −1 in cell 1, the guest binds to or undoes a flaw of the cell's own (C with 3 bonds, Si with 3 bonds), which may hold some of the charge, and may be rarer in a real film.", "At charge −1 in cell 2, the guest binds to or undoes a flaw of the cell's own (N with 2 bonds), which may hold some of the charge, and may be rarer in a real film.", "At charge −1 in cell 2, the film ends 0.15 eV lower in r²SCAN once the guest is taken out again, and that gain isn't counted.", "At charge −1 in cell 3, the guest binds to or undoes a flaw of the cell's own (N with 4 bonds), which may hold some of the charge, and may be rarer in a real film.", "At charge −1 in cell 3, the charge may only just stay at the guest, as it didn't in the search's first look, which can have been at another site.", "At charge −1 in cell 3, the film ends 1.15 eV lower in r²SCAN once the guest is taken out again, and that gain isn't counted.", "At charge −1, the cells' sites rank quite differently in PBEsol than in r²SCAN, so the mean there is probably too high, and its levels unsure.", "At charge 0 in cell 1, the guest binds to or undoes a flaw of the cell's own (B with 2 bonds, C with 3 bonds, Si with 3 bonds), which may hold some of the charge, and may be rarer in a real film.", "At charge 0 in cell 2, the guest binds to or undoes a flaw of the cell's own (N with 2 bonds), which may hold some of the charge, and may be rarer in a real film.", "At charge 0 in cell 2, the film ends 0.15 eV lower in r²SCAN once the guest is taken out again, and that gain isn't counted.", "At charge 0 in cell 3, the guest binds to or undoes a flaw of the cell's own (N with 4 bonds), which may hold some of the charge, and may be rarer in a real film.", "At charge 0 in cell 3, a site that was lower only by the film's own settling was passed over.", "At charge 0 in cell 3, the film ends 0.14 eV lower in r²SCAN once the guest is taken out again, and that gain isn't counted.", "At charge +2 in cell 1, the guest binds to or undoes a flaw of the cell's own (C with 3 bonds, Si with 3 bonds), which may hold some of the charge, and may be rarer in a real film.", "At charge +2 in cell 1, the film ends 0.18 eV lower in r²SCAN once the guest is taken out again, and that gain isn't counted.", "At charge +2 in cell 2, in PBEsol, a hole lies in the film, or in a new bond between its anions.", "At charge +2 in cell 2, in r²SCAN, r²SCAN+rVV10, HSE06 and DD-PBE0, much of the spin lies in the film, away from the guest.", "At charge +2 in cell 2, the state in r²SCAN, r²SCAN+rVV10, PBEsol, HSE06 and DD-PBE0 has a moment of about 0 μB, but the structure was found with 2.", "At charge +2 in cell 2, the guest binds to or undoes a flaw of the cell's own (N with 2 bonds), which may hold some of the charge, and may be rarer in a real film.", "At charge +2 in cell 2, the film ends 0.15 eV lower in r²SCAN once the guest is taken out again, and that gain isn't counted.", "At charge +2 in cell 3, the guest binds to or undoes a flaw of the cell's own (B with 4 bonds, N with 4 bonds), which may hold some of the charge, and may be rarer in a real film.", "At charge +2 in cell 3, the charge may only just stay at the guest, as it didn't in the search's first look, which can have been at another site.", "At charge +2 in cell 3, the film ends 1.15 eV lower in r²SCAN once the guest is taken out again, and that gain isn't counted.", "At charge +4 in cell 1, the guest binds to or undoes a flaw of the cell's own (C with 3 bonds, N with 4 bonds, Si with 3 bonds, Si with 5 bonds), which may hold some of the charge, and may be rarer in a real film.", "At charge +4 in cell 2, in PBEsol, a hole lies in the film, or in a new bond between its anions.", "At charge +4 in cell 2, in r²SCAN, r²SCAN+rVV10, HSE06 and DD-PBE0, much of the spin lies in the film, away from the guest.", "At charge +4 in cell 2, the state in r²SCAN, r²SCAN+rVV10, PBEsol, HSE06 and DD-PBE0 has a moment of about 0 μB, but the structure was found with 2.", "At charge +4 in cell 2, the program questions the state or energy in r²SCAN, r²SCAN+rVV10 and PBEsol (cancelled_moments).", "At charge +4 in cell 2, the guest binds to or undoes a flaw of the cell's own (N with 2 bonds), which may hold some of the charge, and may be rarer in a real film.", "At charge +4 in cell 2, the film ends 1.30 eV lower in r²SCAN once the guest is taken out again, and that gain isn't counted.", "At charge +4, the cells' sites rank quite differently in PBEsol than in r²SCAN, so the mean there is probably too high, and its levels unsure."]}, "run_times": ["the guest's starting places, by geometry alone, 3 runs: 17 to 21 s each on 4 vCPUs (AMD EPYC 9755).", "relaxations with a learned potential, and not DFT, 36 runs (125 atoms): 6 to 25 s each on one shared H100.", "relaxations at each charge, in r²SCAN at the searches' cutoff, in our DFT code, 3 runs (125 atoms): 308 to 485 s each on one H100.", "single points in r²SCAN, then r²SCAN+rVV10, then PBEsol, with the search for lower states, in our DFT code, 21 runs (124 to 125 atoms): 41 to 651 s each on 8 vCPUs (AMD EPYC, AMD EPYC 9755).", "single points in HSE06, then DD-PBE0, with the search for lower states, in our DFT code, 3 runs (124 atoms): 13 to 15 s each on one H200.", "relaxations at each charge, in r²SCAN at the searches' cutoff, in our DFT code, 3 runs (125 atoms): 1,582 to 2,867 s each on 4 vCPUs (AMD EPYC 9755).", "relaxations of the film with the guest taken out, in r²SCAN at the searches' cutoff, in our DFT code, 5 runs (124 atoms): 124 to 1,023 s each on 4 vCPUs (AMD EPYC 9755).", "single points in r²SCAN, with the search for lower states, in our DFT code, 5 runs (124 atoms): 50 to 389 s each on 8 vCPUs (AMD EPYC 9755).", "single points in HSE06, then DD-PBE0, with the search for lower states, in our DFT code, 18 runs (125 atoms): 24 to 90 s each on one H100.", "the free atom in r²SCAN, in our DFT code (1 atoms): 30 s on 8 vCPUs (AMD EPYC).", "the free atom in r²SCAN+rVV10, in our DFT code (1 atoms): 38 s on 8 vCPUs (AMD EPYC).", "the free atom in PBEsol, in our DFT code (1 atoms): 22 s on 8 vCPUs (AMD EPYC).", "the free atom in HSE06, in our DFT code (1 atoms): 49 s on 8 vCPUs (AMD EPYC).", "the free atom in DD-PBE0, in our DFT code (1 atoms): 115 s on 8 vCPUs (AMD EPYC 9755).", "the guest's own crystal, relaxed in r²SCAN, in our DFT code (2 atoms): 19 s on 8 vCPUs (AMD EPYC).", "the guest's own crystal, relaxed in r²SCAN+rVV10, in our DFT code (2 atoms): 22 s on 8 vCPUs (AMD EPYC).", "the guest's own crystal, relaxed in PBEsol, in our DFT code (2 atoms): 13 s on 8 vCPUs (AMD EPYC)."]}